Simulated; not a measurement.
{"formula": "LaNiPd", "space_group": "P-6m2", "property": "plasma frequency and Fermi velocity", "method": {"name": "r²SCAN", "program": "The DFT code and BoltzTraP2 26.3.1", "known_error": "In our tests on 28 metals, its plasma frequencies missed the measured ones by 13% in the median and were mostly too high, most of all in the magnets Fe and FeSn, at 1.7 and 2.6 times the measured."}, "notes": ["BoltzTraP2 interpolated the bands from 864 irreducible k-points. The sums over the Fermi surface are at 300 K, without spin–orbit coupling. The plasma frequency is Drude's, unscreened. All electrons are taken to have one mean free path λ, which isn't calculated. Correlations that make electrons heavier are left out.", "These are the figures of the magnetic order that is given, and can change much with that order."], "caution": "The crystal's structure or ground state is in some doubt; see the notes after the results.", "values": {"plasma_frequency_eV": 3.11, "rms_fermi_velocity_1e5_m_per_s": 2.65, "resistivity_times_mean_free_path_1e-16_ohm_m2": 16.8, "lowest_plasma_frequency_eV": 3.07, "highest_plasma_frequency_eV": 3.2, "resistivity_times_mean_free_path_along_best_axis_1e-16_ohm_m2": 15.6, "resistivity_times_mean_free_path_along_worst_axis_1e-16_ohm_m2": 19.6}, "structure": {"cell": {"a": 4.266, "c": 4}, "sites": [["La", "1a", 0, 0, 0], ["Ni", "1d", "1/3", "2/3", 0.5], ["Pd", "1f", "2/3", "1/3", 0.5]], "relaxed_in": "r²SCAN", "starting_structure": "a calculated one from the Alexandria database"}, "ground_state": {"method": "r²SCAN", "program": "dft", "energy_above_hull_meV_per_atom": 99, "magnetic_order": "antiferromagnetic", "kind_of_order_is_decided_in_this_method": false}, "notes_on_the_results": {"notes": ["The plasma frequency is 3.07 eV in the ab plane and 3.20 along c, with a root mean square of 3.11. On their own k-mesh, these sums have 1.11 states per eV and atom at the Fermi level.", "The resistivity times λ is 15.6 × 10⁻¹⁶ Ω m² in the ab plane and 19.6 along c, with a harmonic mean of 16.8.", "The remaining notes are on the crystal's structure and ground state.", "The magnetic order is undecided, since the lowest states are too close to rank with confidence. DFT often gives a metal weak moments that the real one lacks, so this one's may not be real."]}, "run_times": {"this_property": ["r²SCAN single point with band energies, 8 runs (6 atoms, 2,304 k-points, spin-polarised): from 20 s to 87 s (both of those: bands at 320 k-points) on 16 vCPUs, summing to 6.3 min.", "BoltzTraP2, band interpolation and Boltzmann transport, 4 runs (6 atoms, 8 bands): from 7 s (64 irreducible k-points) to 12 s (864 irreducible k-points) on 4 vCPUs (AMD EPYC), summing to 38 s.", "Together these used 1.7 vCPU-hours."]}}